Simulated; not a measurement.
{"formula": "TiPO4", "space_group": "Cmcm", "property": "magnetic ground state among collinear orders", "method": {"name": "r²SCAN+U (U = 1.4 eV on Ti)", "program": "dft", "known_error": "On oxides and halides with a U in our tests, it told rightly whether a magnet has a net moment or is an antiferromagnet in 158 of 184, missed measured ordered moments by 0.3 μB on average, and gave an order to 10 of 11 that really have none. Its competing phases and elements may have used any of our builds. Put on one zero, their energies agreed within 0.13 meV per atom in nine of ten, but about one magnetic run in fifty ended in another state."}, "notes": ["The moments are spins alone, and a site's is that within a sphere whose radius is about 0.4 of its atom's shortest bond.", "A U can give moments to a compound with one d electron that really has none, as it does the metal SrVO₃, and VO₂, whose ions really pair."], "caution": "Some of these results are doubtful; see the notes after them.", "structure": {"cell": {"a": 5.304, "b": 7.935, "c": 6.434}, "sites": [["Ti", "4a", 0, 0, 0], ["P", "4c", 0, 0.3495, 0.25], ["O", "8f", 0, 0.2423, 0.0541], ["O", "8g", 0.2411, 0.4615, 0.25]], "relaxed_in": "r²SCAN+U (U = 1.4 eV on Ti)", "starting_structure": "a calculated one from the Open Quantum Materials Database"}, "values": {"magnetic_order": "antiferromagnetic", "kind_of_order_is_decided_in_this_method": true, "net_moment_μB_per_formula_unit": 0.0, "site_moments_μB": {"Ti": [0.7, -0.7]}, "list_of_orders": [{"order": "spins opposed in all of the Ti–Ti pairs at 3.27 Å, half at 4.75 Å and all at 5.27 Å", "energy_meV_per_magnetic_atom": -15.2}, {"order": "the ground state's order (spins opposed in all of the Ti–Ti pairs at 3.27 Å, none at 4.75 Å and none at 5.27 Å)", "energy_meV_per_magnetic_atom": -14.7}, {"order": "spins opposed in all of the Ti–Ti pairs at 3.27 Å, half at 4.75 Å and none at 5.27 Å", "energy_meV_per_magnetic_atom": -14.6}, {"order": "spins opposed in all of the Ti–Ti pairs at 3.27 Å, all at 4.75 Å and none at 5.27 Å", "energy_meV_per_magnetic_atom": -14.4}, {"order": "parallel spins", "energy_meV_per_magnetic_atom": 0}]}, "ground_state": {"method": "r²SCAN+U", "program": "dft", "energy_above_hull_meV_per_atom": 0}, "notes_on_the_results": {"notes": ["By their coarse meshes of k-points, the list's energies can be several meV off.", "With no atom moved, an order that alternates from cell to cell lies 0.5 meV per Ti lower than the order that the search found.", "The crystal's relaxation began in space group P2_1/m with 24 atoms in the primitive cell, and ended within 0.03 Å of the higher symmetry of space group Cmcm.", "Spins are opposed in all of the Ti–Ti pairs at 3.22 Å. The spins form alternating (001) layers, 3.2 Å apart.", "No state is clearly lower than this one, of those found from 19 collinear starts. The list's distances and energies, per Ti, are from rougher runs with fewer k-points, on the structure relaxed from parallel spins. With the two compared states relaxed and with the full k-points, this state lies 19.7 meV per Ti below parallel spins. The list leaves out further states, from −7.9 up.", "The electrons with a U may settle in several states, and this is the lowest that a search found in this cell."]}}